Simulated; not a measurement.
{"formula": "Rb4LiNp3S8", "space_group": "R-3m", "property": "magnetic ground state among collinear orders", "method": {"name": "r²SCAN+rVV10", "program": "dft", "known_error": "On compounds of Ce, Yb and the actinides in our tests, it told rightly whether a magnet has a net moment or is an antiferromagnet in 29 of 41, and gave moments to 30 of 43 that have no magnetic order."}, "notes": ["The moments are spins alone, and a site's is that within a sphere whose radius is about 0.4 of its atom's shortest bond.", "A label such as S1 counts that element's sites, in the structure's order.", "The values with spin–orbit coupling rest on a further run, with no atom moved and the spins started along c. All the others leave it out. A small change in an actinide's spin doesn't show that the coupling matters little.", "The polarisation is averaged over about 0.1 eV.", "A partly filled 5f shell has several states in r²SCAN, and a calculation can end in one that is up to 0.1 eV per atom above the lowest, with another gap and another ranking of the magnetic orders.", "The moments on neptunium are the spins alone, without the orbital moment, which opposes the spin and is usually as large or larger. The real moments on neptunium, and their order, may be quite different, or they may vanish.", "The ground state's two gaps alone don't show whether spin–orbit coupling has inverted the bands.", "r²SCAN+rVV10 can give a metal moments that are too large, or that the real one lacks, and can choose the wrong order."], "caution": "Some of these results are doubtful; see the notes after them.", "values": {"magnetic_order": "ferromagnetic", "kind_of_order_is_decided_in_this_method": false, "net_moment_μB_per_formula_unit": 10.0, "magnetisation_T": 0.27, "site_moments_μB": {"Np": 3.2, "S1": -0.05, "S2": -0.06}, "spin_polarisation_at_fermi_level_percent": 100, "whole_band_gap_of_the_insulating_spin_eV": 2.87, "with_spin_orbit": {"sizes_of_spin_moments_μB": {"Np": 3.04}, "net_spin_moment_μB_per_formula_unit": 9.59}, "without_it_on_the_same_k_points": {"sizes_of_spin_moments_μB": {"Np": 3.2}, "net_spin_moment_μB_per_formula_unit": 10.0}, "list_of_orders": [{"order": "parallel spins", "energy_meV_per_magnetic_atom": 0}, {"order": "spins opposed in none of the Np–Np pairs at 4.08 Å and all at 7.92 Å", "energy_meV_per_magnetic_atom": 0.1}, {"order": "spins opposed in 1/3 of the Np–Np pairs at 4.08 Å and 5/6 at 7.92 Å", "energy_meV_per_magnetic_atom": 14.5}, {"order": "spins opposed in 1/3 of the Np–Np pairs at 4.08 Å and 2/3 at 7.92 Å", "energy_meV_per_magnetic_atom": 14.7}]}, "structure": {"cell": {"a": 8.165, "c": 22.693}, "sites": [["Rb", "3a", 0, 0, 0], ["Rb", "9e", 0.5, 0, 0], ["Li", "3b", 0, 0, 0.5], ["Np", "9d", 0.5, 0, 0.5], ["S", "6c", 0, 0, 0.2324], ["S", "18h", 0.1614, 0.8386, 0.1033]], "relaxed_in": "r²SCAN+rVV10", "starting_structure": "a calculated one from the Alexandria database"}, "ground_state": {"method": "r²SCAN+rVV10", "program": "dft", "energy_above_hull_meV_per_atom": 22}, "notes_on_the_results": {"notes": ["By their coarse meshes of k-points, the list's energies can be several meV off.", "The magnetic order is undecided, since the lowest states are too close to rank with confidence. One of them has opposed spins and no net moment, and the values are for another.", "This is the lowest state found from six collinear starts. The list's distances and energies, per Np, are from rougher runs with fewer k-points, on the structure relaxed from parallel spins. With the full k-points, and relaxed only where that promised a gain, the best other state lies 0.2 meV per Np higher. The list leaves out further states, from +32 up.", "The ground state's Fermi level lies about 0.2 eV above a gap of about 0.3 eV, with 1 electron between them for every 16 atoms. It is a half-metal, with its gap in the minority spin. r²SCAN puts the filled 5f levels of neptunium too high and the empty ones too low, which can close a gap, and then makes its magnetic order and spin polarisation unreliable."]}}